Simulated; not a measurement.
{"formula": "SrLa2Ga4", "space_group": "Immm", "property": "orbital make-up of the electronic states", "method": {"name": "r²SCAN, with Löwdin's projections of the states", "program": "our DFT code", "known_error": "In our tests on 61 crystals, our DFT code and VASP agreed within 0.05 eV on a centre and 1 point on a share nine times in ten, but another choice of orbitals often changes a share by 10 to 60% of itself, and typically moves a centre by 0.1 eV, or by 0.3 for an early metal's d and 0.7 for a metal's p."}, "notes": ["Our DFT code projects the states on free atoms' orbitals, made orthogonal by Löwdin's method, and our own script averages over energy, so counts and shares are approximate.", "A shell's centre is the mean energy of the middle 80% of its filled states, over all its element's atoms, and its marks are the means around their 10% and 90% points. Its count includes its share of the bonds, so a formally empty shell has one too.", "Energies are from the Fermi level, and states are counted down to −12 eV, or −17 for La 5d, Ga 4s and Ga 4p. A shell may have gaps between its marks, so its centre is a mean and needn't be a level. Weight in a distant band can pull a mark far out, and the centre too.", "Densities of states are of both spins, and are converged to about 5%, except beside narrow peaks and in dips. Those at the Fermi level are averaged over about 0.1 eV, so beside a steep edge they take in its tail.", "The rest of the states lies in shells that aren't named, such as most elements' outer s, or in no orbital, as between the atoms. Most metals' empty p shells aren't projected on, so their neighbours' counts and shares take in part of that weight.", "The empty d shell of Sr is projected on for the shares, and not for the counts.", "The d shells of Sr and La are wide enough to take in part of the neighbours' states, so their weight in the filled states and at the Fermi level can be too high.", "The f shell of La is empty in the free atom, so its count is mixed in from other states, and its weight in the filled states and at the Fermi level depends much on the projection."], "structure": {"cell": {"a": 4.283, "b": 4.664, "c": 18.921}, "sites": [["Sr", "2a", 0, 0, 0], ["La", "4j", 0.5, 0, 0.1828], ["Ga", "4i", 0, 0, 0.4342], ["Ga", "4j", 0.5, 0, 0.3582]], "relaxed_in": "r²SCAN", "starting_structure": "a calculated one from the Alexandria database"}, "values": {"filled_shells": {"La 5d": {"electrons_per_atom": 2.0, "centre_eV": -1.44, "lower_mark_eV": -5.4, "upper_mark_eV": -0.2}, "La 4f": {"electrons_per_atom": 0.1, "centre_eV": -1.01, "lower_mark_eV": -3.8, "upper_mark_eV": -0.2}, "Ga 4s": {"electrons_per_atom": 1.1, "centre_eV": -6.11, "lower_mark_eV": -8.1, "upper_mark_eV": -2.9}, "Ga 4p": {"electrons_per_atom": 2.4, "centre_eV": -1.79, "lower_mark_eV": -5.9, "upper_mark_eV": -0.4}}, "states_at_the_fermi_level_per_eV_per_atom": 0.51, "mean_states_per_eV_per_atom_in_ranges_from_the_fermi_level": {"−1.5 to 0 eV": 0.81, "−0.3 to 0 eV": 0.61, "0 to 0.3 eV": 0.58, "0 to 1.5 eV": 0.58}, "shares_at_the_fermi_level_percent": {"La 5d": 44, "Ga 4p": 36, "Sr 4d": 11, "La 4f": 4, "Ga 4s": 2, "the rest": 4}, "states_at_the_fermi_level_per_eV_per_atom_of_its_element": {"Sr 4d": 0.38, "La 5d": 0.79, "La 4f": 0.064, "Ga 4s": 0.015, "Ga 4p": 0.32}}, "ground_state": {"method": "r²SCAN", "program": "our DFT code", "energy_above_hull_meV_per_atom": 62, "magnetic_order": "none"}, "notes_on_the_results": {"notes": ["Within 1.5 eV of the Fermi level the density of states, per eV and atom and averaged over about 0.1 eV, is highest (1.23) at −0.60 eV. It stays above half of that from −1.13 to −0.18 eV. Within 1.5 eV of the Fermi level it is lowest (0.43) at +1.00 eV."]}, "run_times": {"this_property": ["Our DFT code, r²SCAN single point with density of states, 2 runs (7 atoms, 9×9×9 k-mesh, 16×16×16 k-mesh for the density of states): 38 to 43 s each on 16 vCPUs (AMD EPYC).", "Of these, the runs added for the analysis of the shells (methods run: r²SCAN) used 10 vCPU-minutes.", "Of these, the runs added for the analysis of the Fermi level (methods run: r²SCAN) used 11 vCPU-minutes.", "A calculation may also rest on runs that weren't added for it."]}}